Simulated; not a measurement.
{"film": "amorphous In–Ga–Zn oxide (In:Ga:Zn = 2:3:1)", "defect": "none", "method": "Plane-wave PAW DFT in VASP 6.6.1, with the potentials In_d, Ga_d_GW, Zn, O and H, at 450 eV, in a periodic amorphous cell of about 72 metal atoms, made self-consistent at the one k-point (¼, ¼, ¼). Each run begins with a rough one in PBEsol, which in a charged cell gives a BRMIX warning, as it starts from neutral atoms. Every run is a single point at a structure that r²SCAN relaxed in our DFT code, in a cell that a learned potential had quenched. r²SCAN and LAK are meta-GGAs, and HSE06 is a screened hybrid. A shift is a core electron's binding energy, as XPS sees it, less its element's mean in the perfect cell. An initial-state shift has no hole, and is that of the depth of r²SCAN's 1s level, for the metals too. A shift with the hole comes from the cost in total energy of taking an electron from one atom's O 1s, In 3d, Ga 2p or Zn 2p shell and out of the cell, while the valence electrons relax, without spin, and the atoms and the other core electrons are held. That cost less the 1s level's depth is set against its mean over eight O, or two atoms of that metal, drawn at random from the perfect cell, and the difference is added to the initial-state shift. So a cell's drawn atoms of one element have the same mean shift in every method, and the methods' agreement on the metals is partly by construction. The crystals were relaxed in r²SCAN in VASP, and then run likewise. In, Ga and Zn count as bonded to O within 2.65, 2.35 and 2.5 Å, and to H within 2.45, 2.2 and 2.25, and H to O within 1.3.", "film's_making": "The film is modelled by 8 cubic, periodic and stoichiometric cells of 174 atoms, with no surface and no hydrogen of their own. A learned potential cooled each from a melt, at 10 K/ps from 1,900 to 700 K, at no pressure. r²SCAN relaxed the cells to zero pressure, though a cube keeps a shear stress of about 1 GPa, and aged them: it put a vacancy (neutral, and +2) or a proton at each O, or a hydride beside each metal atom, relaxed, undid that and relaxed again, and kept any form that was over 0.04 eV lower with no O–O or metal–metal bond. A wider search can still find lower ones. A sputtered or ALD film isn't made so, and its structure may differ.", "known_errors": "An initial-state shift can have the wrong sign beside a defect: in our first 450 or so defects, r²SCAN's hole added 0.4 to 1.0 eV at a hydroxyl, and took 0.3 to 1.0 eV from a metal with trapped electrons, 0.2 ± 0.1 from a hydride's metal and 0.1 ± 0.2 from an O beside a vacancy. Beside a charged defect that was alone, with no free carriers, the shifts would be roughly 0.2 eV higher for each positive charge and lower for each negative one, which can be 100% of them, and that isn't added. The few drawn atoms leave the zero of the shifts with a hole unsure by about 0.04 eV, or 8% of a shift of 0.5 eV. In five defects' cells, a cutoff of 600 eV or four k-points moved r²SCAN's shifts by at most 0.01 eV, or 2% of their mean size. Between gases, such shifts were within about 5% of those of PySCF with all electrons, though each metal had only two or three gases. No larger cell was tried, and no second code has repeated a film.", "lab_check": "Against hydroxyls' measured O 1s shifts in eight crystalline hydroxides and oxyhydroxides, r²SCAN's were 14% (0.16 eV) off on average, mostly too small, which passes our bar of 25%. LAK's and HSE06's were 12% off. In amorphous InGaZnO₄, ZnGa₂O₄ and ZnAl₂O₄, seven separations of O 1s from a metal's line, less the same in that metal's own oxide, were 92% (0.23 eV) off in r²SCAN, which misses that bar, though the sources themselves scatter by 0.1 to 0.3 eV. The shifts of metal–metal bonds in GaSe and InSe had the right sign and were 33% too small, but are too few for a test. No shift at a vacancy or a hydride was checked.", "series": "XPS shifts: perfect cells of amorphous In–Ga–Zn oxide (In:Ga:Zn = 2:3:1)", "cell": {"name": "cell 6", "atoms": "In24 Ga36 Zn12 O102", "side_Å": 13.13, "film's_density_g/cm³": 5.81}, "atoms": [{"line": "In 3d of atom 15", "neighbours": "O at 2.04, 2.09, 2.17, 2.21 and 2.27 Å; nearest metal Ga at 3.09 Å", "initial-state_shift_in_r²SCAN_eV": -0.01, "shift_with_the_hole_eV": {"r²SCAN": 0.0, "LAK": 0.0, "HSE06": 0.01}}, {"line": "In 3d of atom 22", "neighbours": "O at 2.01, 2.15, 2.16, 2.19, 2.35 and 2.37 Å; nearest metal In at 3.01 Å", "initial-state_shift_in_r²SCAN_eV": 0.04, "shift_with_the_hole_eV": {"r²SCAN": 0.04, "LAK": 0.04, "HSE06": 0.03}}, {"line": "Ga 2p of atom 39", "neighbours": "O at 1.89, 1.91, 1.94, 2.00 and 2.01 Å; nearest metal In at 3.11 Å", "initial-state_shift_in_r²SCAN_eV": -0.06, "shift_with_the_hole_eV": {"r²SCAN": -0.13, "LAK": -0.1, "HSE06": -0.13}}, {"line": "Ga 2p of atom 50", "neighbours": "O at 1.81, 1.81, 1.84 and 1.86 Å; nearest metal Ga at 3.16 Å", "initial-state_shift_in_r²SCAN_eV": 0.08, "shift_with_the_hole_eV": {"r²SCAN": 0.15, "LAK": 0.12, "HSE06": 0.15}}, {"line": "Zn 2p of atom 66", "neighbours": "O at 1.92, 1.93, 1.98 and 2.08 Å; nearest metal Ga at 2.84 Å", "initial-state_shift_in_r²SCAN_eV": 0.14, "shift_with_the_hole_eV": {"r²SCAN": 0.16, "LAK": 0.19, "HSE06": 0.16}}, {"line": "Zn 2p of atom 67", "neighbours": "O at 1.85, 1.92, 1.99 and 2.11 Å; nearest metal Zn at 2.72 Å", "initial-state_shift_in_r²SCAN_eV": -0.02, "shift_with_the_hole_eV": {"r²SCAN": -0.04, "LAK": -0.07, "HSE06": -0.04}}, {"line": "O 1s of atom 75", "neighbours_(and_how_many_O_each_metal_has)": "Ga at 1.83 Å (4 O), In at 2.07 Å (6 O), In at 2.19 Å (5 O)", "initial-state_shift_in_r²SCAN_eV": 0.02, "shift_with_the_hole_eV": {"r²SCAN": -0.02, "LAK": -0.02, "HSE06": -0.01}}, {"line": "O 1s of atom 92", "neighbours_(and_how_many_O_each_metal_has)": "Ga at 1.86 Å (4 O), Ga at 1.87 Å (4 O), In at 2.20 Å (6 O)", "initial-state_shift_in_r²SCAN_eV": 0.46, "shift_with_the_hole_eV": {"r²SCAN": 0.59, "LAK": 0.59, "HSE06": 0.61}}, {"line": "O 1s of atom 97", "neighbours_(and_how_many_O_each_metal_has)": "Ga at 1.92 Å (4 O), Ga at 1.97 Å (5 O), Ga at 1.98 Å (4 O), In at 2.43 Å (6 O)", "initial-state_shift_in_r²SCAN_eV": 0.55, "shift_with_the_hole_eV": {"r²SCAN": 0.54, "LAK": 0.55, "HSE06": 0.54}}, {"line": "O 1s of atom 103", "neighbours_(and_how_many_O_each_metal_has)": "Ga at 1.86 Å (4 O), In at 2.05 Å (5 O), Ga at 2.23 Å (5 O)", "initial-state_shift_in_r²SCAN_eV": 0.27, "shift_with_the_hole_eV": {"r²SCAN": 0.12, "LAK": 0.13, "HSE06": 0.12}}, {"line": "O 1s of atom 104", "neighbours_(and_how_many_O_each_metal_has)": "Ga at 1.80 Å (4 O), In at 2.14 Å (6 O), In at 2.14 Å (6 O)", "initial-state_shift_in_r²SCAN_eV": -0.3, "shift_with_the_hole_eV": {"r²SCAN": -0.24, "LAK": -0.24, "HSE06": -0.26}}, {"line": "O 1s of atom 145", "neighbours_(and_how_many_O_each_metal_has)": "Ga at 1.88 Å (5 O), Ga at 1.88 Å (4 O), In at 2.15 Å (6 O), Zn at 2.33 Å (5 O)", "initial-state_shift_in_r²SCAN_eV": 0.61, "shift_with_the_hole_eV": {"r²SCAN": 0.66, "LAK": 0.68, "HSE06": 0.67}}, {"line": "O 1s of atom 161", "neighbours_(and_how_many_O_each_metal_has)": "Ga at 1.82 Å (4 O), Ga at 1.91 Å (5 O), In at 2.17 Å (6 O)", "initial-state_shift_in_r²SCAN_eV": -0.58, "shift_with_the_hole_eV": {"r²SCAN": -0.43, "LAK": -0.45, "HSE06": -0.45}}, {"line": "O 1s of atom 172", "neighbours_(and_how_many_O_each_metal_has)": "Zn at 1.96 Å (4 O), Ga at 2.03 Å (5 O), In at 2.11 Å (6 O), In at 2.33 Å (6 O)", "initial-state_shift_in_r²SCAN_eV": 0.28, "shift_with_the_hole_eV": {"r²SCAN": 0.11, "LAK": 0.08, "HSE06": 0.1}}], "initial-state_shifts_of_all_its_atoms_in_r²SCAN_eV": {"In": {"atoms": 24, "standard_deviation": 0.3, "least": -0.52, "most": 0.62, "mean_by_neighbours,_where_three_or_more_have_them": {"the 10 with 5 O": 0.09, "the 13 with 6 O": -0.08}}, "Ga": {"atoms": 36, "standard_deviation": 0.26, "least": -0.46, "most": 0.5, "mean_by_neighbours,_where_three_or_more_have_them": {"the 23 with 4 O": 0.08, "the 13 with 5 O": -0.13}}, "Zn": {"atoms": 12, "standard_deviation": 0.27, "least": -0.54, "most": 0.43, "mean_by_neighbours,_where_three_or_more_have_them": {"the 9 with 4 O": -0.01}}, "O": {"atoms": 102, "standard_deviation": 0.4, "least": -1.01, "most": 1.09, "mean_by_neighbours,_where_three_or_more_have_them": {"the 5 with Ga2Zn": 0.18, "the 6 with Ga3": 0.35, "the 19 with In2Ga": -0.16, "the 5 with In2Ga2": 0.28, "the 7 with In2GaZn": 0.16, "the 4 with In3Ga": -0.27, "the 28 with InGa2": -0.1, "the 5 with InGa2Zn": 0.55, "the 7 with InGaZn": -0.15, "the 5 with InGaZn2": 0.33}}}, "mean_binding_energy_of_O_1s_less_a_metal_line's,_less_the_same_in_its_crystalline_oxide_eV": {"In 3d, against In₂O₃": {"r²SCAN": 0.22, "LAK": 0.24, "HSE06": 0.22}, "Ga 2p, against β-Ga₂O₃": {"r²SCAN": -0.28, "LAK": -0.25, "HSE06": -0.28}, "Zn 2p, against ZnO": {"r²SCAN": -0.37, "LAK": -0.32, "HSE06": -0.33}}, "mean_seconds_for_one_hole_on_16_vCPUs,_with_the_last_two_starting_from_r²SCAN's_orbitals": {"the start in PBEsol": 330, "r²SCAN": 540, "LAK": 672, "HSE06": 3246}, "run_times": ["r²SCAN ground state, with core levels and field gradients, in VASP (174 atoms): 623 s on 16 vCPUs (Intel Xeon).", "single points with a core hole in r²SCAN, then LAK, then HSE06, in VASP, 14 runs (174 atoms): 2,916 to 9,048 s each on 16 vCPUs (AMD EPYC, Intel Xeon).", "LAK ground state, with core levels and field gradients, in VASP (174 atoms): 1,149 s on 16 vCPUs (Intel Xeon).", "HSE06 ground state, with core levels and field gradients, in VASP (174 atoms): 3,092 s on 16 vCPUs (Intel Xeon)."]}